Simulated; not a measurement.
{"formula": "Pt2CuZn", "space_group": "I4/mmm", "property": "surface energy and work function", "of": {"face": "(0 0 1)", "termination": "half a plane of CuZn, with 2 Pt at 1.74 Å beneath it as cut"}, "method": {"name": "r²SCAN on a slab", "program": "dft", "known_error": "In our r²SCAN tests, work functions were 0.2 eV too low on average and up to 0.7 (37 faces of 16 crystals), and five elements' mean surface energies within 21% of measurement; compounds' are untested."}, "notes": ["The surface stress is rough: in our test on one face of a metal, it went from 0.8 to 1.9 N/m with the mesh and the thickness.", "The cut leaves half of one plane on each side, and a face that ends in a whole plane can have very different values.", "The cut breaks 25.3 Pt–Cu (2.64 Å), 25.3 Pt–Zn (2.64 Å) and 12.6 Cu–Zn (2.81 Å) bonds per nm², for the two new faces together.", "The slab is bare and stoichiometric. A learned potential (PET-OMat) chose its cut and starting positions, from which r²SCAN relaxed it. A reconstruction may have been missed, and no other thickness was tried.", "The values leave out spin–orbit coupling."], "structure": {"cell": {"a": 3.978, "c": 6.972}, "sites": [["Pt", "4d", 0, 0.5, 0.25], ["Cu", "2a", 0, 0, 0], ["Zn", "2b", 0, 0, 0.5]], "relaxed_in": "r²SCAN", "starting_structure": "a calculated one from the Alexandria database", "slab": {"atoms": 40, "thickness_A": 17.4, "surface_cell": {"a": 5.63, "b": 5.63, "gamma": 90.0}}}, "values": {"surface_energy_J_per_m2": 1.95, "work_function_eV": 4.31, "tensile_surface_stress_averaged_over_directions_N_per_m": 1.0, "outer_atoms_move_out_from_slab_middle_A": {"Cu": -0.25, "Zn": -0.3}}, "ground_state": {"method": "r²SCAN", "program": "dft", "energy_above_hull_meV_per_atom": 0, "magnetic_order": "none"}, "notes_on_the_results": {"notes": ["Another cut of this face gives 2.01 J/m², as the mean of its two sides."]}, "run_times": {"this_property": ["The learned potential PET-OMat, first guess at the structure, which DFT may not use (4 atoms): 7 s on 4 vCPUs (Intel Xeon).", "The learned potential PET-OMat, screening and relaxations of candidate slabs, 3 runs (at most 112 atoms): from 28 s (1 face) to 2.1 min (13 faces) on 16 vCPUs, summing to 3.0 min.", "r²SCAN relaxation in a fixed cell, 6 runs (cell with vacuum, 4 steps): from 30 s (20 atoms, 100 k-points) to 3.8 min (40 atoms, 54 k-points) on 16 vCPUs, summing to 7.5 min.", "r²SCAN single point, 8 runs: from 23 s (8 atoms, 1,900 k-points) to 3.0 min (40 atoms, 104 k-points, cell with vacuum) on 16 vCPUs, summing to 9.1 min.", "r²SCAN single point, 3 runs (4 atoms): from 38 s (3,900 k-points) to 69 s (3,724 k-points) on 4 vCPUs (AMD EPYC), summing to 2.5 min.", "Together these used 5.4 vCPU-hours.", "These runs were for 6 cuts of its faces together."]}}